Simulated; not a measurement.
{"formula": "TiO2", "space_group": "I4_1/amd", "property": "point defect", "of": {"defect": "interstitial Zn"}, "method": {"name": "r²SCAN supercell at one k-point, searched from several starting structures in PBEsol, corrected for its size, and set against HSE06's band edges, with the energies of the states that are stable or nearly so from a larger supercell of 144 atoms", "program": "VASP 6.6.1, with our DFT code for the band edges and the permittivity, and pydefect 0.10.1 for the correction", "known_error": "This sort of defect wasn't checked systematically, but donors' levels deeper than 0.1 eV were 0.4 eV from measured ones on average, and anion vacancies' 0.6 eV; formation energies were 0.5 eV off for Schottky and Frenkel pairs, nearly all in halides, and a like calculation of neutral oxygen vacancies was 0.8 eV off; those tests had no larger supercell."}, "notes": ["Charges from +2 to 0 were calculated, in a supercell of 72 atoms whose images lie 9.6 Å apart. There, at one mean-value k-point, away from Γ, VASP relaxed eight defect structures with PBEsol, and then, with r²SCAN, the best at each charge that the defect held. A relaxation stops, often at its first step in the second functional, once it is predicted to gain under 4 meV more in the first or 8 meV in the second, and that gain is counted. One that runs out of steps may have up to 50 meV left. The size correction (after Kumagai and Oba) uses a static permittivity of 27 to 57 by axis.", "Only its likeliest places were calculated, so a lower one may have been missed. Only the nearest neighbours are listed, so longer bonds may be left out. In such a compound of Ti, HSE06's gap may be too wide as well as too narrow, and the levels' depths err with it. The edges' error also passes into the formation energies of charged states, and of those with a shallow or localised carrier.", "The remaining notes are on the crystal's structure and ground state.", "The gap in r²SCAN is typically 20 to 30% too narrow, by our tests."], "caution": "Some of these results are doubtful; see the notes after them.", "structure": {"origin_choice": 2, "cell": {"a": 3.778, "c": 9.583}, "sites": [["Ti", "4a", 0, 0.75, 0.125], ["O", "8e", 0, 0.25, 0.0823]], "relaxed_in": "r²SCAN", "starting_structure": "a measured one from the Crystallography Open Database"}, "values": {"host_band_gap_eV": 3.64, "stable_charges": [2, 1, 0], "further_charges_may_be_stable": true, "transition_levels": [{"charges": "+2/+1", "above_valence_band_eV": 3.62, "below_conduction_band_eV": 0.02, "kind": "shallow donor"}, {"charges": "+1/0", "above_valence_band_eV": 3.63, "below_conduction_band_eV": 0.0, "kind": "shallow donor"}], "formation_energy_with_fermi_level_at_valence_band_top_eV": {"+2": -5.54, "+1": -1.91, "0": 1.72}, "formation_energy_with_fermi_level_in_mid_gap_eV": -1.9, "growth_for_these_energies": {"favours_the_defect": "most", "chemical_potentials_from_elements_at_0_K_eV": {"Zn": 0.0}, "in_equilibrium_with": ["elemental Zn"]}}, "ground_state": {"method": "r²SCAN", "program": "our DFT code", "energy_above_hull_meV_per_atom": 0, "magnetic_order": "none"}, "notes_on_the_results": {"notes": ["Aligned by the mean electrostatic potential, HSE06's valence-band top lies 0.63 eV below r²SCAN's, and its conduction-band bottom 0.49 eV above r²SCAN's, whose gap is 2.51 eV with the supercell's settings. Unless it is said below, a deep level stays put while those edges move, so its depth changes by that edge's shift.", "With r²SCAN, VASP also relaxed the states that are stable or nearly so in a larger supercell, of 144 atoms whose images lie 12.2 Å apart, and corrected them likewise. That changed their energies by −0.01 eV at +2. The results include those changes, while the structures and any other state's energy are the first cell's. Counting from the valence-band top, the first cell alone gave (+2/+1) shallow, about 0.017 eV from the conduction-band bottom by a hydrogen-like model; (+1/0) shallow, under 0.01 eV from the conduction-band bottom by a hydrogen-like model.", "The level (+2/+1) is shallow: no deeper state of its electron was found by a search that began in PBEsol, and a hydrogen-like model with a calculated band mass of 0.63 free-electron masses binds it by roughly 0.017 eV. The level (+1/0) is shallow: no deeper state of its electron was found by a search that began in PBEsol, and a hydrogen-like model with a calculated band mass of 0.63 free-electron masses binds it by under 0.01 eV.", "At a charge of +2, it has 5 O at 1.96 to 2.16 Å.", "No run was made at a negative charge, since the search stops where PBEsol shows no level of the defect's own for more electrons, so such a state isn't ruled out.", "With the Fermi level less than 2.77 eV above the valence-band top its energy is below zero, so it would form until it had pushed the Fermi level back.", "The functionals r²SCAN, HSE06 and DD-RSH-CAM agree that this defect can turn positive (a donor level), and that it is stable at a charge of +2, +1 and 0. A level counts here however deep it is, and needn't dope the crystal. Further charges may be stable in each. Of the levels that can be compared, (+2/+1) differs most: r²SCAN, HSE06 and DD-RSH-CAM put it 99%, 99% and 86% of the way up their gaps, and differ by 13% of the gap. In r²SCAN and HSE06 it is taken as shallow, with a hydrogen-like model's depth. Levels that aren't settled in DD-RSH-CAM are left out of this comparison, and the functionals may differ more on those. These results aren't independent: each hybrid starts from r²SCAN's structures and spins and tries no other charge, and r²SCAN takes HSE06's band edges.", "Across a series of dopants between the atoms in this crystal, r²SCAN, HSE06 and DD-RSH-CAM mostly agree on the trend of the levels that all three give as values. Among 14 dopants, 55 pairs of those levels have the same charges and lie at least 5% of the gap apart in some functional, and all three put 48 of these pairs in the same order. That leaves out any level that one of them doesn't settle, on which they may agree less. On whether a dopant can turn positive, negative, both or neither anywhere in the gap, they agree for 9 of the 9 whose stable charges all three give."]}, "run_times": {"this_property": ["Our DFT code, r²SCAN single point (6 atoms, 147 k-points): 3 s on 4 vCPUs (AMD EPYC).", "Our DFT code, HSE06 single point with band energies (6 atoms, 147 k-points, bands at 5 k-points): 23 s on 16 vCPUs (AMD EPYC).", "Our DFT code, r²SCAN single point with band energies (6 atoms, 243 k-points, bands at 4 k-points): 7 s on 4 vCPUs (AMD EPYC).", "Our DFT code, r²SCAN DFPT Γ-point phonons, permittivity and Born charges with their ground state (6 atoms, 200 k-points, further k-points of its own for the field's response): 23 s on 4 vCPUs (Intel Xeon).", "pydefect, finite-size charge corrections, 9 runs: 2 to 4 s each on 4 vCPUs (AMD EPYC), summing to 24 s.", "Its runs, timed or not, include those on the perfect crystal, and any on an element, but not those behind its hull of competing phases."]}}